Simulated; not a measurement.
{"formula": "Ba4Ag2Ga", "space_group": "R-3m", "property": "plasma frequency and Fermi velocity", "method": {"name": "r²SCAN", "program": "The DFT code and BoltzTraP2 26.3.1", "known_error": "In our tests on 28 metals, its plasma frequencies missed the measured ones by 13% in the median and were mostly too high, most of all in the magnets Fe and FeSn, at 1.7 and 2.6 times the measured."}, "notes": ["BoltzTraP2 interpolated the bands from 213 irreducible k-points. The sums over the Fermi surface are at 300 K, without spin–orbit coupling. The plasma frequency is Drude's, unscreened. All electrons are taken to have one mean free path λ, which isn't calculated. Correlations that make electrons heavier are left out.", "These are the figures of the magnetic order that is given, and can change much with that order."], "caution": "The crystal's structure or ground state is in some doubt; see the notes after the results.", "values": {"plasma_frequency_eV": 2.43, "rms_fermi_velocity_1e5_m_per_s": 3.72, "resistivity_times_mean_free_path_1e-16_ohm_m2": 32.4, "lowest_plasma_frequency_eV": 2.4, "highest_plasma_frequency_eV": 2.44, "resistivity_times_mean_free_path_along_best_axis_1e-16_ohm_m2": 31.6, "resistivity_times_mean_free_path_along_worst_axis_1e-16_ohm_m2": 34.2, "spin_polarisation_of_current_percent": -20}, "structure": {"cell": {"a": 5.793, "c": 28.12}, "sites": [["Ba", "6c", 0, 0, 0.1217], ["Ba", "6c", 0, 0, 0.3719], ["Ag", "6c", 0, 0, 0.2493], ["Ga", "3a", 0, 0, 0]], "relaxed_in": "r²SCAN", "starting_structure": "a calculated one from the Alexandria database"}, "ground_state": {"method": "r²SCAN", "program": "dft", "energy_above_hull_meV_per_atom": 40, "magnetic_order": "ferromagnetic", "kind_of_order_is_decided_in_this_method": false}, "notes_on_the_results": {"notes": ["The plasma frequency is 2.44 eV in the ab plane and 2.40 along c, with a root mean square of 2.43.", "The resistivity times λ is 31.6 × 10⁻¹⁶ Ω m² in the ab plane and 34.2 along c, with a harmonic mean of 32.4.", "The mean plasma frequency is 1.53 eV for the majority spin and 1.88 eV for the minority spin, which add in squares. In these sums the two spins have 0.30 and 0.33 states per eV and atom, with root-mean-square velocities of 3.43 and 3.97 × 10⁵ m/s. With one relaxation time, the current's spin polarisation is 20%, in favour of the minority spin.", "The remaining notes are on the crystal's structure and ground state.", "DFT often gives a metal weak moments that the real one lacks, so this one's may not be real."]}, "run_times": {"this_property": ["r²SCAN single point with band energies, 5 runs (7 atoms, 392 k-points, spin-polarised): from 17 s (bands at 35 k-points) to 35 s (bands at 213 k-points) on 16 vCPUs (AMD EPYC), summing to 2.3 min.", "BoltzTraP2, band interpolation and Boltzmann transport, 3 runs (7 atoms, 8 bands): from 6 s (35 irreducible k-points) to 6 s (213 irreducible k-points) on 4 vCPUs (Intel Xeon), summing to 18 s.", "Together these used 38 vCPU-minutes."]}}